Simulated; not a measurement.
{"formula": "Cs2AgSbBr6", "space_group": "Fm-3m", "property": "band gap", "method": {"name": "HSE06, without phonons or spin–orbit coupling, but for the values that name the coupling", "program": "dft", "known_error": "In our tests on 80 compounds of Cu or Ag, HSE06 missed the measured gap by 0.35 eV on average, and was usually too narrow."}, "notes": ["HSE06's band edges were sought on its k-mesh, at points where the ground state's bands lie at or near their edges, and where its own levels pointed to a narrower gap. So a place that symmetry doesn't fix is usually taken from those bands, and is only rough.", "The change that spin–orbit coupling makes to the gap is from HSE06 made self-consistent with it.", "Coordinates of k are in the reciprocal axes of the conventional cell."], "structure": {"cell": {"a": 11.132}, "sites": [["Cs", "8c", 0.25, 0.25, 0.25], ["Ag", "4a", 0, 0, 0], ["Sb", "4b", 0.5, 0.5, 0.5], ["Br", "24e", 0.2496, 0, 0]], "relaxed_in": "r²SCAN+rVV10", "starting_structure": "a calculated one from the Materials Project"}, "values": {"band_gap_eV": 1.48, "gap_type": "indirect", "valence_top_at": "X", "conduction_bottom_at": "L", "least_direct_gap_eV": 2.67, "least_direct_gap_at": "near k = (0.75, 0.5, 0.25)", "band_gap_with_spin_orbit_eV": 1.44, "least_direct_gap_with_spin_orbit_eV": 2.61}, "measured": ["Measured: band gap 1.64 eV (double perovskite, indirect)."], "ground_state": {"method": "r²SCAN+rVV10", "program": "dft", "energy_above_hull_meV_per_atom": 0, "band_gap_eV": 1.04, "band_gap_with_spin_orbit_eV": 1.01, "magnetic_order": "none"}, "run_times": {"this_property": ["HSE06 single point with band energies, 2 runs (10 atoms): 14 s (16 k-points, bands at 2 k-points) and 29 s (4×4×4 k-mesh, bands at 1 k-point) on 16 vCPUs (Intel Xeon).", "HSE06+SOC single point with band energies (10 atoms, 16 k-points, bands at 2 k-points): 2.0 min on 16 vCPUs (Intel Xeon).", "Together these used 44 vCPU-minutes."]}}